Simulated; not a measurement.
{"formula": "LaMg3Ir", "space_group": "P2_1/m", "property": "electric field gradients and quadrupole couplings", "method": {"name": "r²SCAN", "program": "dft", "known_error": "These runs use's own PAW data, which differ from the ground state's."}, "notes": ["The gradients are for atoms at rest. Vzz is the tensor's principal value of largest size. A coupling is the size of eQVzz/h, for the isotope's tabulated quadrupole moment Q (Stone, IAEA, INDC(NDS)-0833, 2021). A site's number counts its element's sites in the structure's order.", "Spin–orbit coupling is left out, which can move the gradients at and beside Ir. In our tests it moved some heavy elements' by next to nothing, and Bi's in Bi₂Se₃ by over half."], "caution": "Some of these results are doubtful; see the notes after them.", "values": {"sites": {"La": {"Vzz_1e21_V_per_m2": 8.87, "asymmetry": 0.48, "isotope": "139La", "quadrupole_coupling_size_MHz": 44.2, "highest_NQR_line_MHz": 9.24}, "Mg1": {"Vzz_1e21_V_per_m2": -1.71, "asymmetry": 0.12, "isotope": "25Mg", "quadrupole_coupling_size_MHz": 8.24, "highest_NQR_line_MHz": 2.46}, "Mg2": {"Vzz_1e21_V_per_m2": 0.99, "asymmetry": 0.83, "isotope": "25Mg", "quadrupole_coupling_size_MHz": 4.79, "highest_NQR_line_MHz": 1.3}, "Ir": {"Vzz_1e21_V_per_m2": 32.6, "asymmetry": 0.69, "Vzz_axis": "towards a neighbouring La", "isotope": "191Ir", "quadrupole_coupling_size_MHz": 642, "highest_NQR_line_MHz": 346}}}, "structure": {"cell": {"a": 5.557, "b": 6.012, "c": 7.367, "beta": 108.43}, "sites": [["La", "2e", 0.0988, 0.25, 0.4056], ["Mg", "2e", 0.0316, 0.25, 0.885], ["Mg", "4f", 0.4806, 0.5026, 0.2038], ["Ir", "2e", 0.6744, 0.25, 0.5257]], "relaxed_in": "r²SCAN", "starting_structure": "a calculated one from the Alexandria database"}, "ground_state": {"method": "r²SCAN", "program": "dft", "energy_above_hull_meV_per_atom": 38, "magnetic_order": "none"}, "notes_on_the_results": {"notes": ["By Löwdin's projections in the DFT code, Ir's d orbitals hold 8.41 electrons, and dxy + dx²−y² − (dxz + dyz)/2 − dz² is +0.11, with z along the axis of Vzz. These counts move charge from anions to cations, so they compare only between sites with like neighbours, and to about 0.03 electron. A positive imbalance makes Vzz more positive, but uneven p orbitals, which aren't counted, often outweigh it.", "The gradient at Ir is less sure than the known error says.", "At La, Mg1 and Mg2, a coarser mesh of k-points may change the gradient by up to a quarter, or by 0.04 × 10²¹ V/m² where it is small.", "Where the asymmetry is near 1, Vzz's sign and axis say little."]}, "run_times": {"this_property": ["r²SCAN single point with electric field gradients (10 atoms, 1,728 k-points): 43 s on 16 vCPUs (Intel Xeon).", "r²SCAN single point with electric field gradients on a coarser k-mesh as a check (10 atoms, 810 k-points): 2.6 min on 4 vCPUs (Intel Xeon).", "r²SCAN single point (10 atoms, 420 k-points): 17 s on 16 vCPUs (AMD EPYC).", "Together these used 26 vCPU-minutes."]}}